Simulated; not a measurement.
{"formula": "Cu5Au3Zn3", "space_group": "Cm", "property": "orbital make-up of the electronic states", "method": {"name": "r²SCAN, with Löwdin's projections of the states", "program": "our DFT code", "known_error": "In our tests on 61 crystals, our DFT code and VASP agreed within 0.05 eV on a centre and 1 point on a share nine times in ten, but another choice of orbitals often changes a share by 10 to 60% of itself, and typically moves a centre by 0.1 eV, or by 0.3 for an early metal's d and 0.7 for a metal's p."}, "notes": ["Our DFT code projects the states on free atoms' orbitals, made orthogonal by Löwdin's method, and our own script averages over energy, so counts and shares are approximate.", "A shell's centre is the mean energy of the middle 80% of its filled states, over all its element's atoms, and its marks are the means around their 10% and 90% points. Its count includes its share of the bonds, so a formally empty shell has one too.", "In our tests against measurement (in arXiv:1505.05245 and arXiv:2007.11150), r²SCAN put the d states of Zn and Cd 1.6 to 3.2 eV too high.", "Energies are from the Fermi level, and states are counted down to −12 eV, or −17 for Zn 3d. A shell may have gaps between its marks, so its centre is a mean and needn't be a level. Weight in a distant band can pull a mark far out, and the centre too.", "Densities of states are of both spins, and are converged to about 5%, except beside narrow peaks and in dips. Those at the Fermi level are averaged over about 0.1 eV, so beside a steep edge they take in its tail.", "These states are calculated without spin–orbit coupling, which would split Au 5d."], "caution": "Some of these results are doubtful; see the notes after them.", "structure": {"cell": {"a": 7.533, "b": 10.114, "c": 4.477, "beta": 113.62}, "sites": [["Cu", "2a", 0, 0, 0], ["Cu", "4b", 0.1643, 0.3648, 0.6125], ["Cu", "4b", 0.2987, 0.1305, 0.3899], ["Au", "2a", 0.6924, 0, 0.1319], ["Au", "4b", 0.4755, 0.2331, 0.9969], ["Zn", "2a", 0.3046, 0, 0.8989], ["Zn", "4b", 0.4928, 0.363, 0.5092]], "relaxed_in": "r²SCAN", "starting_structure": "a calculated one from the Alexandria database"}, "values": {"filled_shells": {"Cu 3d": {"electrons_per_atom": 9.8, "centre_eV": -2.79, "lower_mark_eV": -4.3, "upper_mark_eV": -1.9}, "Au 5d": {"electrons_per_atom": 9.8, "centre_eV": -4.97, "lower_mark_eV": -6.6, "upper_mark_eV": -2.7}, "Zn 3d": {"electrons_per_atom": 10.0, "centre_eV": -7.68, "lower_mark_eV": -8.0, "upper_mark_eV": -6.7}}, "states_at_the_fermi_level_per_eV_per_atom": 0.27, "mean_states_per_eV_per_atom_in_ranges_from_the_fermi_level": {"−1.5 to 0 eV": 0.34, "−0.3 to 0 eV": 0.26, "0 to 0.3 eV": 0.25, "0 to 1.5 eV": 0.25}, "shares_at_the_fermi_level_percent": {"Cu 3d": 14, "Au 5d": 7, "Zn 3d": 1, "the rest": 78}, "states_at_the_fermi_level_per_eV_per_atom_of_its_element": {"Cu 3d": 0.084, "Au 5d": 0.064, "Zn 3d": 0.007}}, "ground_state": {"method": "r²SCAN", "program": "our DFT code", "energy_above_hull_meV_per_atom": 67, "magnetic_order": "none"}, "notes_on_the_results": {"notes": ["Within 1.5 eV of the Fermi level the density of states, per eV and atom and averaged over about 0.1 eV, is highest (0.44) at the lower end of that range. Within 1.5 eV of the Fermi level it is lowest (0.23) at +0.25 eV.", "The rest of the states lies in shells that aren't named, such as most elements' outer s, or in no orbital, as between the atoms. At the Fermi level it is so large that the named shells are a poor description. Most metals' empty p shells aren't projected on, so their neighbours' counts and shares take in part of that weight."]}, "run_times": {"this_property": ["Our DFT code, r²SCAN single point with density of states (11 atoms, 324 k-points, 2,304-point k-mesh for the density of states): 2.4 min on 16 vCPUs (Intel Xeon)."]}}